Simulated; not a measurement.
{"formula": "La2In5Ga", "space_group": "Amm2", "property": "electric field gradients and quadrupole couplings", "method": {"name": "r²SCAN", "program": "dft", "known_error": "In our tests on 74 crystals, 83 quadrupole couplings of various elements lay typically 10% from the measured ones, and within 25% four times in five, though small ones can be far off."}, "notes": ["The gradients are for atoms at rest. Vzz is the tensor's principal value of largest size. A coupling is the size of eQVzz/h, for the isotope's tabulated quadrupole moment Q (Stone, IAEA, INDC(NDS)-0833, 2021). A site's number counts its element's sites in the structure's order.", "Spin–orbit coupling is left out, which can move the gradients at and beside In. In our tests it moved some heavy elements' by next to nothing, and Bi's in Bi₂Se₃ by over half."], "caution": "Some of these results are doubtful; see the notes after them.", "structure": {"cell": {"a": 4.962, "b": 6.926, "c": 12.24}, "sites": [["La", "2a", 0, 0, 0], ["La", "2b", 0.5, 0, 0.3451], ["In", "2a", 0, 0, 0.5248], ["In", "4d", 0, 0.2245, 0.7508], ["In", "4e", 0.5, 0.2276, 0.6039], ["Ga", "2b", 0.5, 0, 0.8181]], "relaxed_in": "r²SCAN", "starting_structure": "a calculated one from the Open Quantum Materials Database"}, "values": {"sites": {"La1": {"Vzz_1e21_V_per_m2": 0.63, "asymmetry": 0.72, "isotope": "139La", "quadrupole_coupling_size_MHz": 3.15, "highest_NQR_line_MHz": 0.639}, "La2": {"Vzz_1e21_V_per_m2": -0.88, "asymmetry": 0.4, "isotope": "139La", "quadrupole_coupling_size_MHz": 4.38, "highest_NQR_line_MHz": 0.924}, "In1": {"Vzz_1e21_V_per_m2": 1.89, "asymmetry": 0.59, "isotope": "115In", "quadrupole_coupling_size_MHz": 35.3, "highest_NQR_line_MHz": 5.71}, "In2": {"Vzz_1e21_V_per_m2": -0.79, "asymmetry": 0.28, "isotope": "115In", "quadrupole_coupling_size_MHz": 14.7, "highest_NQR_line_MHz": 2.44}, "In3": {"Vzz_1e21_V_per_m2": -1.64, "asymmetry": 0.68, "isotope": "115In", "quadrupole_coupling_size_MHz": 30.6, "highest_NQR_line_MHz": 4.9}, "Ga": {"Vzz_1e21_V_per_m2": 0.58, "asymmetry": 0.6, "Vzz_axis": "along a", "isotope": "69Ga", "quadrupole_coupling_size_MHz": 2.41, "highest_NQR_line_MHz": 1.27}}}, "ground_state": {"method": "r²SCAN", "program": "dft", "energy_above_hull_meV_per_atom": 28, "magnetic_order": "none"}, "notes_on_the_results": {"notes": ["At Ga, a coarser mesh of k-points changes the gradient by 5%.", "By Löwdin's projections, Ga's p orbital along the axis of Vzz holds 0.65 electrons, and the two across it 0.68 each on average. These counts move charge from anions to cations, so they compare only between sites with like neighbours, and to about 0.03 electron. In our tests an imbalance of under 0.2 electron followed the gradient poorly.", "At La1, La2, In1, In2 and In3, a coarser mesh of k-points may change the gradient by up to a quarter, or by 0.04 × 10²¹ V/m² where it is small."]}, "run_times": {"this_property": ["r²SCAN single point with electric field gradients, 2 runs (8 atoms): 25 s (960 k-points) and 39 s (2,016 k-points) on 16 vCPUs (AMD EPYC).", "r²SCAN single point (8 atoms, 420 k-points): 57 s on 4 vCPUs (AMD EPYC).", "Together these used 21 vCPU-minutes."]}}